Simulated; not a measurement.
{"formula": "ScPtGe", "space_group": "Pnma", "property": "relaxed structure and formation energy", "method": {"name": "r²SCAN", "program": "dft", "known_error": "On alloys and other crystals with few anions or none in our tests, it missed measured formation enthalpies by 0.05 eV per atom and volumes by 1.5% on average. Its competing phases and elements may have used one too. Put on one zero, their energies agreed within 0.13 meV per atom in nine of ten, but about one magnetic run in fifty ended in another state."}, "notes": ["A learned potential took the relaxation's first steps, and DFT finished it. No distortion of lower symmetry was looked for, except any that an order of spins or orbitals brings, so the crystal may be unstable against one.", "The values with spin–orbit coupling rest on a further run, with no atom moved. All the others leave it out.", "The hull is built from a list of measured and predicted phases of these elements, in the same method. Most of those were relaxed by a learned potential and then loosely by DFT, which in a few left the potential's cell as it was.", "In our tests the cohesive energies of 22 transition metals missed by 0.4 eV per atom on average, and a compound carries its elements' errors in proportion.", "The states at the Fermi level are averaged over about 0.1 eV.", "The formation energy is relative to hcp Sc (ferromagnetic in r²SCAN, unlike the real metal; the moments lower it by about 40 meV per atom), fcc Pt and diamond Ge."], "structure": {"cell": {"a": 6.64, "b": 4.219, "c": 7.435}, "sites": [["Sc", "4c", 0.0016, 0.25, 0.2038], ["Pt", "4c", 0.2943, 0.25, 0.9167], ["Ge", "4c", 0.1943, 0.25, 0.5927]], "relaxed_in": "r²SCAN", "before_relaxation": {"source": "a calculated one from the Materials Project", "space_group": "Pnma", "cell": {"a": 6.64, "b": 4.23, "c": 7.434}, "sites": [["Sc", "4c", 0.0011, 0.25, 0.2045], ["Pt", "4c", 0.2952, 0.25, 0.9173], ["Ge", "4c", 0.196, 0.25, 0.5925]]}}, "values": {"formation_energy_eV_per_atom": -1.149, "energy_above_hull_meV_per_atom": 0, "cohesive_energy_eV_per_atom": 5.68, "band_gap_eV": 0.0, "states_at_fermi_level_per_eV_per_atom": 0.37, "unenhanced_sommerfeld_coefficient_mJ_per_K2_per_mol_of_atoms": 0.86, "density_g_per_cm3": 9.97, "volume_Å3_per_atom": 17.36, "magnetic_order": "none", "formation_energy_with_spin_orbit_eV_per_atom": -1.14, "band_gap_with_spin_orbit_eV": 0.0, "states_at_fermi_level_with_spin_orbit_per_eV_per_atom": 0.36, "dimensions_of_bonding": 3, "is_polar": false, "nearest_neighbours_Å": {"Pt–Ge": 2.48, "Sc–Pt": 2.89}, "neighbours": {"Sc": "6 Pt at 2.89 to 3.14 Å, 6 Ge at 2.90 to 3.16 Å and 4 Sc (2 at 3.39 and 2 at 3.69 Å)", "Pt": "4 Ge (2 at 2.48, 1 at 2.50 and 1 at 2.66 Å) and 6 Sc at 2.89 to 3.14 Å", "Ge": "4 Pt (2 at 2.48, 1 at 2.50 and 1 at 2.66 Å) and 6 Sc at 2.90 to 3.16 Å"}, "shortest_distances_of_other_pairs_Å": {"Ge–Ge": 3.61, "Pt–Pt": 3.67}, "lowest_mixture_of_other_formulas": [{"formula": "Sc2Pt3Ge2", "space_group": "Pbam", "share_of_atoms": 0.583, "formation_energy_eV_per_atom": -1.091, "structure_is_by_analogy": true}, {"formula": "Sc2PtGe2", "space_group": "P4/mbm", "share_of_atoms": 0.417, "formation_energy_eV_per_atom": -1.015, "structure_is_from": "OQMD"}], "energy_above_that_mixture_meV_per_atom": -90}, "notes_on_the_results": {"notes": ["Learned potentials relaxed some other structures of this formula and put them higher, and DFT didn't calculate them, so one may still be lower. The nearest are in space groups P-62m and P-62c, and are estimated to lie about 45 and 55 meV per atom higher.", "The relaxed crystal is itself among the listed phases, one from the Materials Project, and the Materials Project or the COD lists a sample in its space group.", "No lower state came from starting with parallel spins."]}, "run_times": {"relaxation_and_ground_state": ["r²SCAN single point, 4 runs (12 atoms): from 12 s (168 k-points, light settings) to 20 s (168 k-points, spin-polarised, light settings) on 4 vCPUs (AMD EPYC), summing to 63 s.", "r²SCAN single point (12 atoms, 432 k-points): 9 s on 16 vCPUs (AMD EPYC).", "r²SCAN relaxation (12 atoms, 200 k-points, 5 steps): 10 s on 16 vCPUs (AMD EPYC).", "r²SCAN single point with band energies (12 atoms, 224 k-points, bands at 198 k-points): 13 s on 16 vCPUs (AMD EPYC).", "r²SCAN single point with density of states (12 atoms, 108 k-points, 864-point k-mesh for the density of states): 11 s on 16 vCPUs (AMD EPYC).", "r²SCAN+SOC single point with density of states (12 atoms, 108 k-points, 864-point k-mesh for the density of states): 40 s on 16 vCPUs (AMD EPYC).", "Together these used 26 vCPU-minutes."]}}